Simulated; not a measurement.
{"formula": "Ag3(SO4)F", "space_group": "P-43m", "property": "Seebeck coefficient against doping and temperature", "of": {"carriers": "electrons"}, "method": {"name": "Boltzmann equation at a constant relaxation time, on HSE06's bands with spin–orbit coupling, as our own script fitted them to its levels and r²SCAN's", "program": "The DFT code and BoltzTraP2 26.3.1", "known_error": "In our only tests with gaps over 1 eV in r²SCAN, on three oxides and TiCoSb, whose gaps reach 2.2 eV, it fell short of all 14 measured coefficients, typically by a third."}, "notes": ["BoltzTraP2 interpolated the bands from 62 k-points that symmetry leaves distinct, and misses further points near the edges by about 1 meV.", "Each mass is that of one parabolic band with as many electrons and the same conductivity or Seebeck coefficient.", "While one sign of carrier conducts, the coefficient depends on how the relaxation time changes with energy, and not on its length. The second set of values has scattering in proportion to the density of states, which in doped crystals missed measurements by more, nearly always falling short, and sometimes had the wrong sign.", "The highest power factor is sought among the dopings of 10¹⁷ to 10²¹ per cm³ that give the coefficient the carriers' own sign, and leave the Fermi level within 0.5 eV of the gap.", "Doping only moves the Fermi level in the static crystal's bands, which is crude at 10²¹ per cm³. Phonon drag and polarons are left out, and whether the crystal can be so doped or so heated isn't calculated.", "The remaining notes are on the crystal's structure and ground state.", "r²SCAN puts Cu's and Ag's filled d levels too high, so such a compound's gap is typically 0.8 to 1.5 eV too narrow, and can close."], "caution": "Some of these results are doubtful; see the notes after them.", "values": {"net_doping_per_cm3": [1e+18, 1e+19, 1e+20, 1e+21], "seebeck_coefficient_microvolt_per_K": {"300 K": [-390, -200, -61, null], "600 K": [-479, -284, -113, null], "900 K": [-532, -336, -154, null]}, "seebeck_coefficient_with_scattering_by_density_of_states_microvolt_per_K": {"300 K": [-341, -159, -40, null], "600 K": [-432, -239, -80, null], "900 K": [-484, -289, -114, null]}, "conductivity_over_relaxation_time_1e18_per_ohm_m_s": {"300 K": [0.063, 0.62, 6.1, null], "600 K": [0.062, 0.61, 6.0, null], "900 K": [0.061, 0.6, 5.9, null]}, "fermi_level_above_the_conduction_band_bottom_eV": {"300 K": [-0.05, 0.02, 0.17, null], "600 K": [-0.16, -0.03, 0.16, null], "900 K": [-0.28, -0.1, 0.14, null]}, "conductivity_mass_in_electron_masses": {"300 K": [0.45, 0.45, 0.46, null], "600 K": [0.46, 0.46, 0.47, null], "900 K": [0.47, 0.47, 0.48, null]}, "seebeck_mass_in_electron_masses": {"300 K": [0.45, 0.45, 0.45, null], "600 K": [0.45, 0.45, 0.45, null], "900 K": [0.45, 0.45, 0.45, null]}, "highest_power_factor_over_relaxation_time_1e10_W_per_m_K2_s": {"300 K": 2.8, "600 K": 7.8, "900 K": 14}, "doping_at_that_power_factor_per_cm3": {"300 K": 3e+19, "600 K": 7e+19, "900 K": 1e+20}, "seebeck_coefficient_at_that_power_factor_microvolt_per_K": {"300 K": -131, "600 K": -132, "900 K": -133}, "gap_of_these_bands_eV": 2.55}, "structure": {"cell": {"a": 4.995}, "sites": [["Ag", "3c", 0, 0.5, 0.5], ["S", "1a", 0, 0, 0], ["O", "4e", 0.1717, 0.1717, 0.1717], ["F", "1b", 0.5, 0.5, 0.5]], "relaxed_in": "r²SCAN", "starting_structure": "a calculated one, made by putting other elements into a structure from the Materials Project or the Crystallography Open Database and relaxing it with the learned potential PET-OMat"}, "ground_state": {"method": "r²SCAN", "program": "dft", "energy_above_hull_meV_per_atom": 7, "magnetic_order": "none"}, "notes_on_the_results": {"notes": ["The bands are r²SCAN's, corrected by a fit to HSE06's own levels at 46 k-points. Near the edges the fit misses a point that is left out of it by about 1 meV, on average.", "The bands have a gap of 2.55 eV, against a gap of 1.19 eV in r²SCAN with spin–orbit coupling.", "Within 0.3 eV of their bottom, the conduction bands have minima at Γ (one valley).", "A null Seebeck coefficient at one doping is where the Fermi level would lie over 0.5 eV beyond the gap, which wasn't calculated."]}, "run_times": {"this_property": ["r²SCAN+SOC single point with band energies, 2 runs (9 atoms, 5×5×5 k-mesh): 8 s (bands at 28 k-points) and 15 s (bands at 66 k-points) on 16 vCPUs (AMD EPYC).", "r²SCAN+SOC single point with band energies, 2 runs (9 atoms, 5×5×5 k-mesh): 10 s (bands at 6 k-points) and 20 s (bands at 8 k-points) on 4 vCPUs (Intel Xeon).", "Gaussian-process model of a hybrid's correction to the bands, 3 runs: 1 to 2 s each on 4 vCPUs (AMD EPYC), summing to 5 s.", "HSE06+SOC single point with band energies, 2 runs (9 atoms, 32 k-points, light settings): 54 s (bands at 22 k-points) and 62 s (bands at 18 k-points) on 16 vCPUs.", "BoltzTraP2, band interpolation and Boltzmann transport (9 atoms, 16 bands, 62 irreducible k-points): 6 s on 4 vCPUs (AMD EPYC).", "BoltzTraP2, band interpolation and search for valleys (9 atoms, 16 bands, 62 irreducible k-points): 2 s on 4 vCPUs (AMD EPYC).", "Together these used 40 vCPU-minutes."]}}